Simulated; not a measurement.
{"formula": "C9H10AgNO2", "space_group": "P2_1", "property": "effective masses", "method": {"name": "r²SCAN+rVV10 without spin–orbit coupling or phonons, as the bare bands' conductivity masses, averaged over each edge's carriers at 300 K", "program": "The DFT code and BoltzTraP2 26.3.1"}, "notes": ["A carrier's mass is the harmonic mean over directions.", "The distance to the next band is the least at one k-point, among the states within 0.1 eV of the edge.", "Values are capped at 50 mₑ. A heavier mass is only rough, and the interpolation's noise can make it far too light.", "Coordinates of k are in the reciprocal axes of the conventional cell.", "The remaining notes are on the crystal's structure and ground state.", "r²SCAN+rVV10 puts Cu's and Ag's filled d levels too high, so such a compound's gap is typically 0.6 to 1.1 eV too narrow, and can close."], "caution": "Some of these results are doubtful; see the notes after them.", "structure": {"cell": {"a": 7.23, "b": 6.264, "c": 9.706, "beta": 105.96}, "sites": [["Ag", "2a", 0.077, -0.0081, 0.1127], ["C", "2a", 0.0435, 0.4342, 0.2689], ["C", "2a", 0.0524, 0.1348, 0.4257], ["C", "2a", 0.0513, 0.7644, 0.6862], ["C", "2a", 0.2365, 0.4768, 0.3367], ["C", "2a", 0.2433, 0.1797, 0.4954], ["C", "2a", 0.2636, 0.7285, 0.7482], ["C", "2a", 0.3161, 0.5214, 0.8346], ["C", "2a", 0.3358, 0.3512, 0.4516], ["C", "2a", 0.465, 0.0141, 0.112], ["O", "2a", 0.385, 0.1076, -0.0022], ["O", "2a", 0.3766, 0.921, 0.1919], ["N", "2a", 0.2292, 0.516, 0.9552], ["H", "2a", 0.02, 0.5033, 0.5386], ["H", "2a", 0.0374, 0.0371, 0.8171], ["H", "2a", 0.2821, 0.64, 1.0228], ["H", "2a", 0.2771, 0.3786, 1.0104], ["H", "2a", 0.2647, 0.3827, 0.7667], ["H", "2a", 0.3072, 0.6115, 0.3021], ["H", "2a", 0.3191, 0.0842, 0.5866], ["H", "2a", 0.3267, 0.8629, 0.8172], ["H", "2a", 0.3325, 0.7201, 0.661], ["H", "2a", 0.4829, 0.3884, 0.5098]], "relaxed_in": "r²SCAN+rVV10", "starting_structure": "a measured one from the Crystallography Open Database"}, "values": {"electron_mass_mₑ": 4.2, "electron_masses_by_direction_mₑ": {"at 4° from [101]": 3.6, "along b": 3.6, "at 21° from [10−1]": 6.2}, "electron_density_of_states_mass_mₑ": 4.9, "effective_density_of_conduction_states_at_300_K_per_cm3": 2.7e+20, "conduction_bottom_at": "near k = (0.32, 0, 0.19)", "distance_to_the_next_conduction_band_eV": 0.02, "hole_mass_mₑ": 3.4, "hole_masses_by_direction_mₑ": {"along a": 1.5, "along b": 5.2, "normal to the ab plane": "over 50"}, "hole_density_of_states_mass_mₑ": 4.3, "effective_density_of_valence_states_at_300_K_per_cm3": 2.2e+20, "valence_top_at": "Γ", "distance_to_the_next_valence_band_eV": 0.12}, "ground_state": {"method": "r²SCAN+rVV10", "program": "dft", "energy_above_hull_meV_per_atom": 170, "magnetic_order": "none"}, "notes_on_the_results": {"notes": ["Holes, whose edge lies at Γ: 1.50 mₑ along a, 5.16 along b and 81 normal to the ab plane, with a harmonic mean of 3.43. Their density-of-states mass, with all bands and valleys, is 4.31 mₑ. At the edge's own wavevector, the next band lies 0.34 eV lower. Among the states within 0.1 eV of the edge, that vertical distance falls to about 0.12 eV.", "The remaining notes are on the crystal's structure and ground state.", "Its volume ends 6% smaller than in the measured structure from which it began. The calculation leaves out thermal and zero-point expansion."], "on_the_method": {"known_error": "We have no test on bands as narrow as its electrons' and holes', whose masses depend strongly on the functional, and whose real carriers often hop as small polarons."}}, "run_times": {"this_property": ["r²SCAN+rVV10 single point with band energies, 6 runs (46 atoms, 24 k-points): from 8 s (bands at 1 k-point) to 58 s (bands at 320 k-points) on 16 vCPUs (AMD EPYC), summing to 3.9 min.", "BoltzTraP2, band interpolation and Boltzmann transport (46 atoms, 6 bands, 369 irreducible k-points): 6 s on 4 vCPUs (AMD EPYC).", "Together these used 63 vCPU-minutes."]}}